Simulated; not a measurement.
{"what": "The passage of one Zn atom through monolayer 1H-WSe₂ with two neighbouring empty Se columns.", "series": ["Metals through monolayer 1H-WSe₂ with two neighbouring empty Se columns (the metal changes)", "Zn through openings in monolayer 1H-WSe₂ (the opening changes)"], "method": "Plane-wave PAW DFT in our DFT code, with a smooth cutoff about 450 eV, Gaussian smearing of 0.01 eV, a dipole correction and a search for lower electronic states at each minimum and top. Structures, and every value that names no other method, are from r²SCAN+rVV10 on Γ alone, at its own lattice constant. The values of HSE06+rVV10, rev-vdW-DF2, RPBE are single points at those structures, and not their own minima or saddles. HSE06's rVV10 has our DFT code's own fitted damping. RPBE has no dispersion. Each value under energies includes the change that r²SCAN+rVV10 gave on a Γ-centred 3×3 k-mesh. The periodic cell is neutral, with one guest, and the sheet free-standing, with no substrate, metal film or field. Energies are static, with no zero-point or thermal terms, and with collinear spin and no spin–orbit coupling.", "search": "The learned potential PET-MAD-S 1.6 proposed the structures: it dropped the atom on up to ten spots of each face (or of one, where they're alike) and put it at 16 random places in the sheet, all within 3.1 Å of the defect's middle, and relaxed 14 ways through, of which 3 had their minima relaxed in DFT. The minima and tops given here were then relaxed in r²SCAN+rVV10, with every atom free and the cell fixed, the tops by a climbing elastic band. The atom was also dropped into the widest channel in r²SCAN+rVV10 itself. The path is the lowest over all those hops, which may be joined through copies by symmetry. Hops that looked far lower than the highest weren't climbed. No path was tried on which the atom stays behind in place of one of the sheet's, so a lower route may exist.", "lab_check": "The barriers are unchecked, as we found no measured one for a metal's passage through a known opening. Against related measurements, mostly on supported sheets or bulk crystals, r²SCAN+rVV10 missed two of our marks. Taking a top under the free atom's energy plus 0.3 eV as passable, it gave 4 of 5 reported outcomes (3 of them inferred with DFT's help), but not the only one that was blocked, Au at bilayer silica. For K on graphene it gave a binding 46% (0.46 eV) stronger, and a height just over 7% lower, than those on graphite, against marks of 25% and 7%. It met our marks on 6 bond lengths in graphene's holes (1.2% off on average; 4 are EXAFS fits of N-doped carbon powders) and on adatoms' sites and magnetism (5 of 6 right, but not Co's site).", "known_errors": "The search can miss a lower path or minimum. A second one, with other random starts and twice the effort, moved 5 of 58 random cases' barriers by over 0.1 eV: one down by 0.4 eV (53%), and four up by 8 to 14%. Another learned potential led DFT to a barrier over 0.1 eV lower in 2 of 27 (by 4 to 5%), and to such a deeper minimum in 1 of 28 (by 7% of its binding). Cells about twice as large moved 10 barriers by 0.05 eV on average (1.5% of their mean, but 45% of the smallest), and their binding energies by up to 7%, though the cases that depend most on the k-mesh weren't among them. In 4 cases VASP, on the same structures, differed by up to 0.02 eV in the barrier (at most 8%) and up to 0.13 eV in the binding energy (29% of that one).", "definitions": "A minimum counts if the guest has pulled none of the sheet's atoms from its place and lies within 3.9 Å of the defect's axis, or else only where no other was found. A landing is the lowest such one that an atom dropped from that side relaxed into, which can lie within the sheet, or at which the proposed paths stopped at over 2.2 Å from the middle on that side, if the way from there has the same top. A barrier is the path's top over that landing, so it leaves out the energy to get away again afterwards. The binding energy is the free atom's and the empty sheet's, less that of the deepest minimum that counts, which needn't lie on the path. A height is over the sheet's middle plane, as that lies about the atom. The solid metal is hcp Zn.", "empty_sheet": {"cell": "W27Se50", "unstrained_lattice_constant_A": 3.299, "faces_are_alike": true, "widest_straight_channel_radius_to_the_nuclei_A": 1.65, "cell_moment_muB": {"r²SCAN+rVV10": 0.0, "HSE06+rVV10": 0.0, "rev-vdW-DF2": 0.0, "RPBE": 0.0}, "highest_filled_and_lowest_empty_level_from_the_upper_vacuum_eV": {"r²SCAN+rVV10": [-5.37, -4.51], "HSE06+rVV10": [-5.61, -4.37]}, "about": "This is the lowest form that was found from starts near the plain cut. One whose atoms have hopped to other sites could be lower.", "largest_move_as_the_opening_relaxed_A": 0.38}, "free_atom_moment_muB": {"r²SCAN+rVV10": 0.0, "HSE06+rVV10": 0.0, "rev-vdW-DF2": 0.0, "RPBE": 0.0}, "energies": {"barrier_from_above_eV": {"r²SCAN+rVV10": 1.06, "HSE06+rVV10": 1.0, "rev-vdW-DF2": 1.13, "RPBE": 1.27}, "binding_energy_eV": {"r²SCAN+rVV10": 1.38, "HSE06+rVV10": 1.52, "rev-vdW-DF2": 0.75, "RPBE": 0.15}, "top_over_the_free_atom_eV": {"r²SCAN+rVV10": -0.31, "HSE06+rVV10": -0.52, "rev-vdW-DF2": 0.38, "RPBE": 1.12}, "deepest_minimum_over_the_solid_metal_eV": {"r²SCAN+rVV10": 0.31}, "top_over_the_solid_metal_eV": {"r²SCAN+rVV10": 1.37}, "deepest_minimum_over_an_adatom_on_the_perfect_sheet_eV": {"r²SCAN+rVV10": -1.19, "HSE06+rVV10": -1.3, "rev-vdW-DF2": -0.61, "RPBE": -0.28}, "top_over_an_adatom_on_the_perfect_sheet_eV": {"r²SCAN+rVV10": -0.13, "HSE06+rVV10": -0.3, "rev-vdW-DF2": 0.52, "RPBE": 0.99}}, "agreement": {"barrier_from_above": "The 4 functionals span 0.27 eV (25% of r²SCAN+rVV10's value), and agree on the sign.", "binding_energy": "The 4 functionals span 1.37 eV (99% of r²SCAN+rVV10's value), and agree on the sign.", "top_over_the_free_atom": "The 4 functionals span 1.64 eV (529% of r²SCAN+rVV10's value), and differ in sign."}, "rates": {"about": "log₁₀ of the passages a second of an atom at the upper landing, by Arrhenius's law with an assumed, and not calculated, attempt frequency of 10¹³ per second. It leaves out getting away on the far side, and the atom's leaving by easier ways.", "at_100_C": {"r²SCAN+rVV10": -1.3, "HSE06+rVV10": -0.5, "rev-vdW-DF2": -2.3, "RPBE": -4.2, "spread_in_decades": 3.6}, "at_400_C": {"r²SCAN+rVV10": 5.1, "HSE06+rVV10": 5.5, "rev-vdW-DF2": 4.5, "RPBE": 3.5, "spread_in_decades": 2.0}}, "landing_from_above": {"height_A": 1.62, "nearest_neighbours_A": {"W": [2.56, 2.56, 2.63], "Se": [2.57]}, "guest_hirshfeld_moment_muB": 0.0, "guest_bader_charge_e": 0.21, "sheet_bonds_opened": ["W–W from 2.80 to 3.36 Å"], "largest_move_of_a_sheet_atom_A": 0.58, "cell_moment_muB": {"r²SCAN+rVV10": 0.0, "HSE06+rVV10": 0.0, "rev-vdW-DF2": 0.0, "RPBE": 0.0}, "highest_filled_and_lowest_empty_level_from_the_upper_vacuum_eV": {"r²SCAN+rVV10": [-5.25, -4.51], "HSE06+rVV10": [-5.48, -4.38]}}, "top_of_the_path": {"height_A": 0.0, "nearest_neighbours_A": {"W": [2.47, 2.52, 2.56, 2.97]}, "guest_hirshfeld_moment_muB": 0.0, "guest_bader_charge_e": 0.06, "sheet_bonds_opened": ["W–W from 2.80 to 4.50 Å"], "sheet_bonds_made": ["Se–W from 4.11 to 2.64 Å", "Se–W from 4.11 to 2.64 Å"], "largest_move_of_a_sheet_atom_A": 1.57, "cell_moment_muB": {"r²SCAN+rVV10": 0.0, "HSE06+rVV10": 0.0, "rev-vdW-DF2": 0.0, "RPBE": 0.0}, "highest_filled_and_lowest_empty_level_from_the_upper_vacuum_eV": {"r²SCAN+rVV10": [-5.2, -4.54], "HSE06+rVV10": [-5.48, -4.44]}, "energy_of_bending_the_sheet_alone_eV": 2.65}, "path": {"about": "From above to below, in r²SCAN+rVV10, without the finer mesh. Energies count from the landing from above, and the images' include the smearing's entropy.", "steps": [{"minimum_eV": 0.0, "height_A": 1.62, "nearest_neighbours_A": {"W": [2.56, 2.56, 2.63], "Se": [2.57]}}, {"hop": "climbed", "top_eV": 1.03, "images_height_A": [1.62, 1.21, 1.05, 0.68, 0.0, -0.5, -0.91], "images_eV": [0.0, 0.34, 0.91, 0.88, 1.03, 0.93, 0.85], "images_cell_moment_muB": [0, 0, 0, 0, 0, 0, 0]}, {"minimum_eV": 0.85, "height_A": -0.91, "nearest_neighbours_A": {"Se": [2.52], "W": [2.54, 2.57, 2.59]}}, {"hop": "climbed", "top_eV": 0.92, "images_height_A": [-0.91, -1.03, -1.08, -1.14, -1.28, -1.47, -1.62], "images_eV": [0.85, 0.92, 0.81, 0.55, 0.2, 0.04, 0.0], "images_cell_moment_muB": [0, 0, 0, 0, 0, 0, 0]}, {"minimum_eV": 0.0, "height_A": -1.62, "nearest_neighbours_A": {"W": [2.56, 2.56, 2.63], "Se": [2.57]}}], "crosses_this_far_from_the_axis_A": 1.2, "higher_paths_tops_eV": [1.14, 1.14]}, "structures": {"about": "Cartesian positions in Å, from r²SCAN+rVV10, of the guest and of 24 of the sheet's atoms about its way.", "cell": [[14.846, 8.572, 0.0], [-14.846, 8.572, 0.0], [0.0, 0.0, 17.0]], "empty": ["W 2.13 -0.62 0.00", "Se 3.93 -1.40 1.64", "Se 3.93 -1.40 -1.64", "Se -3.95 1.44 1.66", "Se -3.95 1.44 -1.66", "W -0.66 -0.38 0.00", "W -2.23 2.23 0.00", "Se -2.43 4.16 1.64", "Se -2.43 4.16 -1.64", "W 0.53 2.15 0.00", "Se 2.18 1.26 1.67", "Se 2.18 1.26 -1.67", "W -0.82 5.17 0.00", "Se 0.76 4.10 1.64", "Se 0.76 4.10 -1.64", "W 3.99 2.30 0.00", "W -2.34 -3.18 0.00", "Se -0.73 -4.14 1.66", "Se -0.73 -4.14 -1.66", "W 0.82 -3.04 0.00", "Se 2.39 -4.18 1.64", "W -3.93 -0.43 0.00", "Se -2.17 -1.25 1.72", "Se -2.17 -1.25 -1.72"], "landing_from_above": ["Zn -0.93 0.88 1.63", "W 2.21 -0.64 0.07", "Se 3.99 -1.43 1.71", "Se 3.94 -1.39 -1.62", "Se -3.96 1.45 1.65", "Se -3.91 1.47 -1.64", "W -0.39 -0.87 -0.16", "W -2.28 2.49 0.04", "Se -2.47 4.32 1.71", "Se -2.44 4.29 -1.66", "W 0.49 2.37 0.10", "Se 2.26 1.33 1.70", "Se 2.08 1.25 -1.58", "W -0.84 5.24 0.04", "Se 0.77 4.25 1.72", "Se 0.74 4.17 -1.62", "W 3.98 2.31 0.03", "W -2.39 -3.29 -0.05", "Se -0.76 -4.24 1.63", "Se -0.75 -4.24 -1.69", "W 0.81 -3.18 -0.03", "Se 2.40 -4.23 1.67", "W -3.91 -0.45 -0.02", "Se -2.16 -1.38 1.65", "Se -2.23 -1.38 -1.75"], "top_of_the_path": ["Zn -1.16 0.47 0.00", "W 2.17 -0.83 0.00", "Se 3.93 -1.45 1.66", "Se 3.93 -1.45 -1.66", "Se -3.96 1.55 1.66", "Se -3.97 1.55 -1.66", "W -0.41 -1.93 0.00", "W -2.33 2.64 0.00", "Se -2.46 4.41 1.72", "Se -2.46 4.41 -1.72", "W 0.43 2.49 0.00", "Se 2.07 1.24 1.59", "Se 2.07 1.24 -1.59", "W -0.86 5.32 0.00", "Se 0.71 4.26 1.69", "Se 0.71 4.26 -1.69", "W 3.92 2.29 0.00", "W -2.67 -3.32 0.00", "Se -0.68 -4.01 1.62", "Se -0.68 -4.01 -1.62", "W 1.33 -3.60 0.00", "Se 2.70 -4.41 1.82", "W -4.01 -0.34 0.00", "Se -2.30 -1.34 1.66", "Se -2.30 -1.34 -1.66"]}, "run_times": ["relaxation with r²SCAN+rVV10 in our DFT code (3 atoms): 8 s on 8 vCPUs (AMD EPYC).", "starting structures, relaxed by the learned potential PET-MAD-S 1.6 (77 atoms): 65 s on 4 vCPUs (AMD EPYC).", "r²SCAN+rVV10 relaxations in our DFT code, with searches for lower electronic states, 23 runs (77 to 78 atoms): 145 to 532 s each on 16 vCPUs (AMD EPYC, Intel Xeon).", "a search for resting places and paths, by the learned potential PET-MAD-S 1.6 (78 atoms): 1,156 s on 8 vCPUs (AMD EPYC).", "r²SCAN+rVV10 climbing elastic band in our DFT code, with a search for lower electronic states at its top, 4 runs (78 atoms): 622 to 1,633 s each on 16 vCPUs (AMD EPYC, Intel Xeon).", "single points in our DFT code, with searches for lower electronic states, by r²SCAN+rVV10, rev-vdW-DF2, RPBE, 4 runs (1 to 78 atoms): 27 to 1,588 s each on 16 vCPUs (AMD EPYC, Intel Xeon).", "HSE06+rVV10 single point in our DFT code, started from r²SCAN+rVV10's, with searches for lower electronic states, 2 runs (78 atoms): 52 to 56 s each on one H100.", "single points in our DFT code, with searches for lower electronic states, by r²SCAN+rVV10 (77 atoms): 451 s on 16 vCPUs (Intel Xeon).", "HSE06+rVV10 single point in our DFT code, started from r²SCAN+rVV10's, with searches for lower electronic states, 2 runs (1 to 77 atoms): 12 to 48 s each on one H200.", "r²SCAN+rVV10 relaxation of the solid metal in our DFT code (2 atoms): 20 s on 8 vCPUs (AMD EPYC)."]}